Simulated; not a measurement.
{"formula": "RbKAg2Po2", "space_group": "P-3m1", "property": "effective masses", "method": {"name": "r²SCAN+rVV10 without spin–orbit coupling or phonons, as the bare bands' conductivity masses, averaged over each edge's carriers at 300 K", "program": "The DFT code and BoltzTraP2 26.3.1", "known_error": "Our tests don't cover masses that fail their checks, or that are from a gap under 0.1 eV."}, "notes": ["Carrier masses, by BoltzTraP2 on the DFT code's bands in r²SCAN+rVV10 without spin–orbit coupling, whose gap is 0.10 eV. They are averaged over the carriers in all of a band edge's valleys at 300 K, with one relaxation time. The figures in these notes are only a guide, and aren't given as values.", "The remaining notes are on the crystal's structure and ground state.", "Nearly all the compounds of Po from which the hull is built are copies of like elements' compounds, so a missing competing phase is likelier than usual.", "Without spin–orbit coupling, the gap in r²SCAN+rVV10 of a compound of Pb, Bi or Po can be far wider than the real one, as it is in PbTe and Bi₂Te₃."], "caution": "Some of these results are doubtful; see the notes after them.", "values": {"electron_mass_mₑ": null, "hole_mass_mₑ": null}, "structure": {"cell": {"a": 4.926, "c": 9.748}, "sites": [["Rb", "1a", 0, 0, 0], ["K", "1b", 0, 0, 0.5], ["Ag", "2d", "1/3", "2/3", 0.2647], ["Po", "2d", "1/3", "2/3", 0.7402]], "relaxed_in": "r²SCAN+rVV10", "starting_structure": "a guess, made by putting other elements into another crystal's structure, with its cell estimated from like compounds, by learned potentials and a fit to DFT's volumes"}, "ground_state": {"method": "r²SCAN+rVV10", "program": "dft", "energy_above_hull_meV_per_atom": 2, "magnetic_order": "none"}, "notes_on_the_results": {"notes": ["Electrons, whose edge lies at Γ: 0.019 mₑ in the ab plane and 0.32 along c, with a harmonic mean of 0.027. Their density-of-states mass, with all bands and valleys, is 0.041 mₑ. At the edge's own wavevector, the next band lies 0.70 eV higher. Among the states within 0.1 eV of the edge, that vertical distance falls to about 0.60 eV.", "Holes, whose edge lies at Γ: 0.23 mₑ in the ab plane and 2.90 along c, with a harmonic mean of 0.33. Their density-of-states mass, with all bands and valleys, is 0.77 mₑ. Two bands meet at the edge, to within 5 meV.", "With a gap under 0.1 eV the masses are unsure, since a slight error in the levels could close it, or change a light mass greatly."]}, "run_times": {"this_property": ["r²SCAN+rVV10 single point with band energies, 3 runs (6 atoms, 243 k-points): from 17 s (bands at 44 k-points) to 37 s (bands at 58 k-points) on 4 vCPUs (Intel Xeon), summing to 81 s.", "r²SCAN+rVV10 single point with band energies, 3 runs (6 atoms, 243 k-points): from 13 s (bands at 142 k-points) to 24 s (bands at 320 k-points) on 16 vCPUs (Intel Xeon), summing to 59 s.", "BoltzTraP2, band interpolation and Boltzmann transport (6 atoms, 5 bands, 309 irreducible k-points): 25 s on 4 vCPUs (AMD EPYC).", "Together these used 23 vCPU-minutes."]}}